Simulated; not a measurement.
{"formula": "Ca2Ir2O7", "space_group": "Fd-3m", "property": "electron–phonon coupling and superconductivity", "method": {"name": "An attempt at harmonic phonons and their coupling to the electrons by linear response in r²SCAN, without spin–orbit coupling, and then at the isotropic Eliashberg equations, with an assumed μ* of 0.13, the conventional value (arXiv:cond-mat/9604124), which we take at the phonons' root mean square energy", "program": "dft", "known_error": "In our tests on 39 superconductors it gave 0.3 to 5.5 times the measured transition temperature, and typically 1.3 times, on 20 its λ was typically 1.5 times the value inferred from experiment, and a few metals that hardly superconduct, or don't, got transitions of up to 12 K."}, "notes": ["The remaining notes are on the crystal's structure and ground state.", "Without a U, r²SCAN can turn an insulating oxide or halide with moments into a metal.", "r²SCAN can give a metal moments that are too large, or that the real one lacks, and can choose the wrong order."], "caution": "Some of these results are doubtful; see the notes after them.", "values": {"electron_phonon_coupling_lambda": null, "superconducting_temperature_K": null}, "structure": {"origin_choice": 2, "cell": {"a": 10.189}, "sites": [["Ca", "16c", 0, 0, 0], ["Ir", "16d", 0.5, 0.5, 0.5], ["O", "8a", 0.125, 0.125, 0.125], ["O", "48f", 0.4279, 0.125, 0.125]], "relaxed_in": "r²SCAN", "starting_structure": "a calculated one from the Alexandria database"}, "ground_state": {"method": "r²SCAN", "program": "dft", "energy_above_hull_meV_per_atom": 0, "magnetic_order": "ferromagnetic"}, "notes_on_the_results": {"notes": ["No value is given. The ground state has moments, which a run in PBEsol didn't keep, and this calculation is of the crystal without them.", "The run for the linear response has 2.7 times as many states at the Fermi level as the ground state's, so its coupling could be that of another state. Relaxed again, its volume is 0.1% smaller. The run's numbers follow all the same. They may be far off.", "The DFT code relaxed the crystal again in r²SCAN, where its volume is 0.1% smaller. Linear response gave its harmonic phonons and their coupling to the electrons, on a mesh that stands for a supercell 14 Å wide. The electrons' smearing of 0.4 eV, with which the phonons were calculated, can hide a weak charge-density wave. For the sums over the Fermi surface, the phonons and their coupling were interpolated onto a much denser mesh.", "Coupling: λ = 1.50, with 1.18 states per eV per atom at r²SCAN's Fermi level. The density of states is averaged over much less than 0.1 eV, and a mean over that range differs from it. The phonons that couple have a logarithmic mean of 37.9 meV and a root mean square of 45.1 meV, so λ⟨ω²⟩ = 3060 meV². That product goes inversely as the mass of the atoms that move, so it weighs light atoms most, and compares the strength of scattering only between crystals of like masses. The highest phonon is 89.5 meV.", "Phonons under 46.1 meV give half of λ. By wavevector, the 45% of the zone that couples most strongly gives half. The three lowest of the 66 branches give 2%. By the atoms that move, Ca gives 0.22, Ir gives 0.22 and O gives 1.06.", "Transition: the isotropic Eliashberg equations give 49.1 K with an assumed repulsion of μ* = 0.13 at the phonons' root mean square energy, 55.6 K with 0.10 and 43.0 K with 0.16. McMillan's formula gives 45.8 K, and Allen and Dynes's 50.7 K.", "The anisotropic equations, which let the gap vary over the Fermi surface as it can in a clean crystal, and follow the density of states away from the Fermi level, give 48.4 K. At a quarter of that temperature, the middle 90% of the states at the Fermi level have gaps of 7.92 to 10.11 meV, a spread of 23% of their mean.", "The coupling makes the electrons 1 + λ = 2.50 times as heavy, and with that their heat capacity over the temperature is γ = 76.48 mJ/(mol K²) per formula unit. The bands alone give a plasma energy of E = 2.3 eV and a Fermi speed of v = 0.14 × 10⁶ m/s, in the mean over directions. Without defects, the London penetration depth is then ħc√(1 + λ)/E = 137 nm. Mitrović's fit gives a superconducting gap of Δ = 9.22 meV for the isotropic transition, and so a coherence length of ħv/(πΔ(1 + λ)) = 1.29 nm.", "With an eighth of the points on the mesh for the Fermi surface, λ comes out 2% higher, and the transition 1.6 K higher. The full mesh's density of states is within 3% of the converged one. The phonons' own mesh wasn't refined.", "Its λ is over 1.3, and one so large is often overstated. In our test, three compounds with one got about two to four times the λ that measurements give. The Fermi level lies on a narrow peak, where the density of states is 76% above its mean over about 0.2 eV either way. The smeared phonons don't feel that peak, and scattering would wash it out, so λ may be too high. Spin–orbit coupling is left out, which may matter with Ir.", "The remaining notes are on the crystal's structure and ground state.", "The moments vanish in a run with spin–orbit coupling, so the magnetic order that is given may exist only without it."]}, "run_times": {"this_property": ["r²SCAN single point, 2 runs (22 atoms): 10 s (4×4×4 k-mesh) and 16 s (7×7×7 k-mesh) on 4 vCPUs (AMD EPYC).", "r²SCAN relaxation (22 atoms, 5×5×5 k-mesh, 5 steps): 8 s on 16 vCPUs (AMD EPYC).", "r²SCAN DFPT electron–phonon coupling with its ground state, Boltzmann resistivity and Eliashberg equations (22 atoms, 4×4×4 k-mesh, 2×2×2 q-mesh, 12×12×12 fine k- and q-mesh): 11 min on 60 vCPUs (Intel Xeon).", "Together these used 11 vCPU-hours."]}}